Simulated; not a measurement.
{"material": "Sn on CdZnTe₂(001)", "family": "semiconductors under one contact", "design": {"semiconductor": "CdZnTe2", "face": "(001)", "contact": "Sn"}, "name": "Sn on CdZnTe₂(001)", "semiconductor": "CdZnTe2", "semiconductor_face": "(001)", "contact": "Sn", "contact_structure": "white tin", "contact_space_group": "I4_1/amd", "spin": "none, so any magnetic order is left out", "terminating_element": null, "segregated_element": null, "method": "Periodic cells of alternating semiconductor and contact, each with two interfaces and its own orientation of the contact, which takes the strain. The learned potential PET-MAD chose each cell's endings and arrangement. Our DFT code then relaxed all but the semiconductor's middle in r²SCAN (PAW, 480 eV). A barrier joins r²SCAN's Fermi level to the bulk's HSE06 band edges through the electrostatic potential in that middle, with spin–orbit coupling in the valence edge. It and the interface energy are means of the cell's two interfaces. The interface energy is against the bulk semiconductor and the strained contact, whose strain energy is the learned potential's, at the chemical potentials given, which are in the middle of any range that is left free, and against the pure element for any added atoms. That with no reservoir has each cell at the potentials that favour it least, of those that the two crystals allow with the difference between the two mixed elements held as given. A relaxation has settled once its forces are under 0.12 eV/Å and the next step promises under 0.03 eV, or once they are under 0.35 eV/Å and two steps have gained under 0.03 eV.", "check_against_measurements": {"summary": "The calculated electron barriers were compared with 84 published values, for cleanly laid metals and a few silicides on 16 semiconductors, and their difference between two semiconductors under one contact was 0.42 eV off (root mean square), or 0.38 eV without two partly finished cases. Diamond, SiC, GaN and ZnO were then set aside, as their barriers had been 0.6 to 1.2 eV off in separate checks of changing the contact, and on the other eleven it was 0.30 eV off, against 0.58 eV for predicting none, with barriers that were 0.16 eV too low on average, and nearly 0.4 eV on ZnS, ZnTe and CdTe. The difference between two contacts on one III–V crystal was worse than predicting none, and so was that between two nitrides or other such compounds on Si or Ge. On Ge, counting a later comparison, six of the seven contacts that were calculated under 0.35 eV measure 0.49 to 0.60. The ordered alloys, InAs, GaSb, AlSb, AlP, BP, BAs, BeTe, CdSe, the polar faces of CdS, compound contacts on any of these but Si and Ge, hole barriers, interface energies and the effect of changing the face are unchecked.", "properties": {"electron barrier": {"bar": "missed, with an error in a change of 0.42 eV, against a bar of 0.40 and 1.50 for predicting no change, once two partly finished cases are counted", "least_change_taken_as_resolved": "0.45 eV"}}, "failed": {"a barrier's change between two contacts on one III–V crystal": "an error in a change of 0.22 eV, against a bar of 0.40 and 0.17 for predicting no change", "a barrier's change between two nitrides or other such compounds on Si or Ge": "an error in a change of 0.36 eV, against a bar of 0.40 and 0.26 for predicting no change"}}, "notes": ["every interface is clean and at 0 K; the search lets the outer 3 to 4 Å of each crystal mix, which for a reactive metal can take up most or all of the contact, as that may be only 11 Å thick", "the search is short and can miss the lowest arrangement, and the barriers have no image lowering or band bending", "the k-mesh is shifted to leave out the zone's centre, so states at a band's very edge aren't sampled; a negative barrier means that the Fermi level lies in the band, and its size is rough", "VASP supplied the band edges' small steps from the k-mesh to the true extrema, and the spin–orbit shift", "the two mixed elements' chemical potentials differ as the energies of formation of CdTe and ZnTe do, or as nearly as the contact allows", "CdZnTe₂ is an ordered crystal, which stands for the alloy with equal parts", "a parent compound's calculated gap is 0.2 to 0.4 eV too narrow, so this crystal's is probably narrower than the real alloy's"], "caution": "Some of these results are doubtful; see the notes after them.", "electron_barrier_eV": 0.63, "hole_barrier_eV": 0.85, "hse06_band_gap_eV": 1.48, "interface_energy_J_per_m2": 0.4, "interface_energy_with_no_reservoir_J_per_m2": 0.63, "values_are": "means over the cells", "cells_without_a_result": 0, "barrier_standard_error_eV": 0.07, "barrier_standard_error_is": "from the 0.14 eV by which such a contact's cells usually scatter", "chemical_potentials_against_the_elements_eV": {"Cd": -0.56, "Zn": -0.56, "Te": -0.56, "Sn": 0.0}, "cells": [{"contact_face": "(110)", "contact_strains_percent": [6.2, -5.5], "area_angstrom2": 79.8, "formula": "Cd16Sn44Te36Zn16", "electron_barrier_eV": 0.61, "hole_barrier_eV": 0.87, "interface_energy_J_per_m2": 0.36, "k_mesh": [4, 4, 1], "largest_force_eV_per_angstrom": 0.06, "relaxation_settled": true, "thickest_mixed_layer_angstrom": 0.0, "contact_atoms": 44, "contact_atoms_over_3.6_angstrom_from_the_semiconductors": 36, "structure_from_the_learned_potential": {"lattice_angstrom": [[8.936, 0.0, 0.0], [0.0, 8.936, 0.0], [3.3, 0.324, 43.76]], "species": ["Sn", "Sn", "Sn", "Sn", "Sn", "Sn", "Sn", "Sn", "Sn", "Sn", "Te", "Te", "Te", "Te", "Cd", "Cd", "Cd", "Cd", "Te", "Te", "Te", "Te", "Zn", "Zn", "Zn", "Zn", "Te", "Te", "Te", "Te", "Cd", "Cd", "Cd", "Cd", "Te", "Te", "Te", "Te", "Zn", "Zn", "Zn", "Zn", "Te", "Te", "Te", "Te", "Cd", "Cd", "Cd", "Cd", "Te", "Te", "Te", "Te", "Zn", "Zn", "Zn", "Zn", "Te", "Te", "Te", "Te", "Cd", "Cd", "Cd", "Cd", "Te", "Te", "Te", "Te", "Zn", "Zn", "Zn", "Zn", "Te", "Te", "Te", "Te", "Sn", "Sn", "Sn", "Sn", "Sn", "Sn", "Sn", "Sn", "Sn", "Sn", "Sn", "Sn", "Sn", "Sn", "Sn", "Sn", "Sn", "Sn", "Sn", "Sn", "Sn", "Sn", "Sn", "Sn", "Sn", "Sn", "Sn", "Sn", "Sn", "Sn", "Sn", "Sn", "Sn", "Sn"], "cartesian_positions_angstrom": [[0.812, 1.139, -16.788], [5.28, 1.139, -16.788], [7.785, 3.502, -16.839], [3.318, 3.502, -16.839], [2.179, 6.739, -16.765], [6.646, 6.739, -16.765], [4.648, 5.208, -14.678], [0.18, 5.208, -14.678], [8.657, 8.183, -14.68], [4.189, 8.183, -14.68], [6.834, 4.517, -12.758], [2.366, 4.517, -12.758], [2.04, 8.896, -12.769], [6.508, 8.896, -12.769], [2.249, 2.238, -11.061], [6.716, 2.238, -11.061], [2.234, 6.712, -10.978], [6.702, 6.712, -10.978], [4.476, 2.233, -9.334], [8.944, 2.233, -9.334], [4.465, 6.703, -9.279], [-0.003, 6.703, -9.279], [0.002, 0.007, -7.825], [0.001, 4.46, -7.827], [4.469, 0.007, -7.825], [4.468, 4.46, -7.827], [6.702, 8.936, -6.376], [6.702, 4.468, -6.376], [2.234, 0.0, -6.376], [2.234, 4.468, -6.376], [6.702, 6.702, -4.653], [6.702, 2.234, -4.653], [2.234, 6.702, -4.653], [2.234, 2.234, -4.653], [8.936, 6.702, -2.929], [0.0, 2.234, -2.929], [4.468, 6.702, -2.929], [4.468, 2.234, -2.929], [0.0, 0.0, -1.464], [0.0, 4.468, -1.464], [4.468, 0.0, -1.464], [4.468, 4.468, -1.464], [6.702, 8.936, 0.0], [6.702, 4.468, 0.0], [2.234, 0.0, 0.0], [2.234, 4.468, 0.0], [6.702, 6.702, 1.724], [6.702, 2.234, 1.724], [2.234, 6.702, 1.724], [2.234, 2.234, 1.724], [8.936, 6.702, 3.447], [0.0, 2.234, 3.447], [4.468, 6.702, 3.447], [4.468, 2.234, 3.447], [0.0, 0.0, 4.912], [0.0, 4.468, 4.912], [4.468, 0.0, 4.912], [4.468, 4.468, 4.912], [6.702, 8.936, 6.376], [6.702, 4.468, 6.376], [2.234, 0.0, 6.376], [2.234, 4.468, 6.376], [6.725, 6.706, 8.091], [6.703, 2.23, 8.082], [2.257, 6.706, 8.091], [2.235, 2.23, 8.082], [-0.001, 2.202, 9.81], [4.467, 2.202, 9.81], [4.49, 6.704, 9.843], [8.958, 6.704, 9.843], [8.947, 4.424, 11.249], [4.48, 4.424, 11.249], [4.531, 0.007, 11.302], [0.063, 0.007, 11.303], [2.237, 4.549, 12.708], [6.704, 4.549, 12.709], [2.289, 8.888, 12.824], [6.757, 8.887, 12.825], [6.754, 2.338, 14.573], [2.287, 2.339, 14.573], [0.982, 6.79, 14.872], [5.45, 6.79, 14.872], [8.971, 3.074, 16.352], [4.504, 3.073, 16.352], [3.043, 5.729, 16.676], [7.511, 5.729, 16.675], [1.083, 0.079, 16.872], [5.551, 0.079, 16.872], [0.361, 6.791, 18.761], [6.295, 3.879, 18.764], [7.744, 1.091, 18.485], [4.829, 6.791, 18.761], [1.828, 3.879, 18.764], [3.276, 1.091, 18.485], [3.789, 4.768, 20.845], [0.647, 1.766, 20.833], [2.422, 7.89, 20.74], [8.257, 4.768, 20.845], [5.115, 1.766, 20.833], [6.889, 7.89, 20.74], [8.91, 8.411, 22.964], [5.961, 5.588, 22.744], [7.313, 2.432, 22.786], [4.442, 8.411, 22.964], [1.493, 5.588, 22.744], [2.845, 2.432, 22.786], [3.235, 6.519, 25.113], [8.992, 3.79, 24.777], [1.92, 0.555, 25.071], [7.702, 6.519, 25.113], [4.524, 3.79, 24.777], [6.387, 0.555, 25.071]]}, "structure_relaxed_in_r2scan": {"lattice_angstrom": [[8.936, 0.0, 0.0], [0.0, 8.936, 0.0], [3.383, 0.331, 43.808]], "species": ["Sn", "Sn", "Sn", "Sn", "Sn", "Sn", "Sn", "Sn", "Sn", "Sn", "Te", "Te", "Te", "Te", "Cd", "Cd", "Cd", "Cd", "Te", "Te", "Te", "Te", "Zn", "Zn", "Zn", "Zn", "Te", "Te", "Te", "Te", "Cd", "Cd", "Cd", "Cd", "Te", "Te", "Te", "Te", "Zn", "Zn", "Zn", "Zn", "Te", "Te", "Te", "Te", "Cd", "Cd", "Cd", "Cd", "Te", "Te", "Te", "Te", "Zn", "Zn", "Zn", "Zn", "Te", "Te", "Te", "Te", "Cd", "Cd", "Cd", "Cd", "Te", "Te", "Te", "Te", "Zn", "Zn", "Zn", "Zn", "Te", "Te", "Te", "Te", "Sn", "Sn", "Sn", "Sn", "Sn", "Sn", "Sn", "Sn", "Sn", "Sn", "Sn", "Sn", "Sn", "Sn", "Sn", "Sn", "Sn", "Sn", "Sn", "Sn", "Sn", "Sn", "Sn", "Sn", "Sn", "Sn", "Sn", "Sn", "Sn", "Sn", "Sn", "Sn", "Sn", "Sn"], "cartesian_positions_angstrom": [[0.871, 1.184, -16.842], [5.339, 1.184, -16.842], [7.67, 3.516, -16.776], [3.202, 3.516, -16.776], [2.163, 6.688, -16.718], [6.631, 6.688, -16.718], [4.708, 5.208, -14.697], [0.24, 5.208, -14.697], [8.625, 8.2, -14.753], [4.158, 8.2, -14.753], [6.86, 4.508, -12.743], [2.393, 4.508, -12.743], [2.04, 8.901, -12.779], [6.507, 8.901, -12.779], [2.249, 2.22, -11.065], [6.717, 2.22, -11.065], [2.23, 6.72, -11.002], [6.698, 6.72, -11.002], [4.478, 2.23, -9.331], [8.946, 2.23, -9.331], [4.464, 6.703, -9.285], [-0.004, 6.703, -9.285], [0.001, 0.004, -7.84], [-0.001, 4.461, -7.843], [4.469, 0.004, -7.84], [4.466, 4.461, -7.843], [6.702, 8.936, -6.376], [6.702, 4.468, -6.376], [2.234, 0.0, -6.376], [2.234, 4.468, -6.376], [6.702, 6.702, -4.653], [6.702, 2.234, -4.653], [2.234, 6.702, -4.653], [2.234, 2.234, -4.653], [8.936, 6.702, -2.929], [0.0, 2.234, -2.929], [4.468, 6.702, -2.929], [4.468, 2.234, -2.929], [0.0, 0.0, -1.464], [0.0, 4.468, -1.464], [4.468, 0.0, -1.464], [4.468, 4.468, -1.464], [6.702, 8.936, 0.0], [6.702, 4.468, 0.0], [2.234, 0.0, 0.0], [2.234, 4.468, 0.0], [6.702, 6.702, 1.724], [6.702, 2.234, 1.724], [2.234, 6.702, 1.724], [2.234, 2.234, 1.724], [8.936, 6.702, 3.447], [0.0, 2.234, 3.447], [4.468, 6.702, 3.447], [4.468, 2.234, 3.447], [0.0, 0.0, 4.912], [0.0, 4.468, 4.912], [4.468, 0.0, 4.912], [4.468, 4.468, 4.912], [6.702, 8.936, 6.376], [6.702, 4.468, 6.376], [2.234, 0.0, 6.376], [2.234, 4.468, 6.376], [6.71, 6.708, 8.106], [6.694, 2.229, 8.089], [2.243, 6.708, 8.106], [2.226, 2.229, 8.089], [-0.009, 2.218, 9.802], [4.459, 2.218, 9.802], [4.477, 6.743, 9.834], [8.945, 6.743, 9.834], [8.944, 4.452, 11.226], [4.476, 4.452, 11.226], [4.5, 0.044, 11.336], [0.032, 0.044, 11.336], [2.232, 4.606, 12.676], [6.7, 4.606, 12.676], [2.249, 8.886, 12.844], [6.717, 8.886, 12.844], [6.757, 2.36, 14.47], [2.289, 2.36, 14.47], [0.933, 6.696, 15.007], [5.401, 6.696, 15.007], [8.984, 2.954, 16.253], [4.516, 2.954, 16.253], [3.081, 5.612, 16.656], [7.549, 5.612, 16.655], [1.104, 0.004, 16.954], [5.572, 0.004, 16.954], [0.166, 6.857, 18.819], [6.264, 3.869, 18.822], [7.734, 1.138, 18.532], [4.633, 6.857, 18.819], [1.796, 3.869, 18.822], [3.267, 1.138, 18.532], [3.878, 4.69, 20.812], [0.685, 1.727, 20.88], [2.387, 7.874, 20.745], [8.346, 4.69, 20.812], [5.153, 1.727, 20.88], [6.855, 7.874, 20.745], [8.887, 8.393, 23.0], [5.998, 5.585, 22.718], [7.35, 2.49, 22.809], [4.419, 8.393, 23.0], [1.53, 5.585, 22.718], [2.882, 2.49, 22.809], [3.259, 6.574, 25.17], [8.979, 3.877, 24.845], [1.974, 0.545, 25.023], [7.727, 6.574, 25.17], [4.511, 3.877, 24.845], [6.442, 0.545, 25.023]]}}, {"contact_face": "(211)", "contact_strains_percent": [5.2, -6.9], "area_angstrom2": 79.8, "formula": "Cd16Sn38Te36Zn16", "electron_barrier_eV": 0.66, "hole_barrier_eV": 0.82, "interface_energy_J_per_m2": 0.35, "k_mesh": [4, 4, 1], "largest_force_eV_per_angstrom": 0.086, "relaxation_settled": true, "thickest_mixed_layer_angstrom": 0.0, "contact_atoms": 38, "contact_atoms_over_3.6_angstrom_from_the_semiconductors": 30, "structure_from_the_learned_potential": {"lattice_angstrom": [[8.936, 0.0, 0.0], [0.0, 8.936, 0.0], [1.728, 1.682, 41.878]], "species": ["Sn", "Sn", "Sn", "Sn", "Sn", "Sn", "Sn", "Sn", "Sn", "Sn", "Te", "Te", "Te", "Te", "Cd", "Cd", "Cd", "Cd", "Te", "Te", "Te", "Te", "Zn", "Zn", "Zn", "Zn", "Te", "Te", "Te", "Te", "Cd", "Cd", "Cd", "Cd", "Te", "Te", "Te", "Te", "Zn", "Zn", "Zn", "Zn", "Te", "Te", "Te", "Te", "Cd", "Cd", "Cd", "Cd", "Te", "Te", "Te", "Te", "Zn", "Zn", "Zn", "Zn", "Te", "Te", "Te", "Te", "Cd", "Cd", "Cd", "Cd", "Te", "Te", "Te", "Te", "Zn", "Zn", "Zn", "Zn", "Te", "Te", "Te", "Te", "Sn", "Sn", "Sn", "Sn", "Sn", "Sn", "Sn", "Sn", "Sn", "Sn", "Sn", "Sn", "Sn", "Sn", "Sn", "Sn", "Sn", "Sn", "Sn", "Sn", "Sn", "Sn", "Sn", "Sn", "Sn", "Sn", "Sn", "Sn"], "cartesian_positions_angstrom": [[3.962, 8.664, -17.29], [7.0, 5.556, -16.888], [6.294, 2.669, -16.862], [8.621, 0.676, -16.772], [1.542, 2.956, -16.639], [2.683, 6.092, -16.647], [3.834, 1.675, -15.11], [4.567, 4.53, -14.565], [0.192, 5.05, -14.645], [8.858, 8.056, -14.309], [6.449, 8.815, -12.924], [2.242, 0.069, -12.847], [6.852, 4.403, -12.678], [2.328, 4.571, -12.577], [6.753, 2.019, -11.103], [2.168, 2.218, -10.988], [6.681, 6.733, -11.041], [2.289, 6.878, -10.95], [4.488, 2.208, -9.361], [8.896, 2.23, -9.281], [-0.009, 6.73, -9.317], [4.502, 6.708, -9.256], [-0.001, -0.003, -7.818], [-0.003, 4.496, -7.835], [4.473, 0.019, -7.824], [4.471, 4.432, -7.843], [6.702, 8.936, -6.376], [6.702, 4.468, -6.376], [2.234, 0.0, -6.376], [2.234, 4.468, -6.376], [6.702, 6.702, -4.653], [6.702, 2.234, -4.653], [2.234, 6.702, -4.653], [2.234, 2.234, -4.653], [8.936, 6.702, -2.929], [0.0, 2.234, -2.929], [4.468, 6.702, -2.929], [4.468, 2.234, -2.929], [0.0, 0.0, -1.464], [0.0, 4.468, -1.464], [4.468, 0.0, -1.464], [4.468, 4.468, -1.464], [6.702, 8.936, 0.0], [6.702, 4.468, 0.0], [2.234, 0.0, 0.0], [2.234, 4.468, 0.0], [6.702, 6.702, 1.724], [6.702, 2.234, 1.724], [2.234, 6.702, 1.724], [2.234, 2.234, 1.724], [8.936, 6.702, 3.447], [0.0, 2.234, 3.447], [4.468, 6.702, 3.447], [4.468, 2.234, 3.447], [0.0, 0.0, 4.912], [0.0, 4.468, 4.912], [4.468, 0.0, 4.912], [4.468, 4.468, 4.912], [6.702, 8.936, 6.376], [6.702, 4.468, 6.376], [2.234, 0.0, 6.376], [2.234, 4.468, 6.376], [6.717, 6.698, 8.087], [6.698, 2.241, 8.091], [2.26, 6.697, 8.087], [2.233, 2.24, 8.095], [8.955, 6.656, 9.805], [4.487, 6.669, 9.824], [8.928, 2.258, 9.835], [4.466, 2.253, 9.844], [-0.002, 8.894, 11.199], [8.938, 4.48, 11.34], [4.447, 8.905, 11.239], [4.469, 4.481, 11.34], [6.713, 0.054, 12.68], [2.208, 0.184, 12.675], [6.708, 4.334, 12.85], [2.239, 4.408, 12.857], [8.12, 2.06, 15.001], [2.132, 6.857, 14.387], [6.651, 6.74, 14.463], [3.532, 2.271, 15.243], [4.357, 7.326, 16.161], [-0.046, 7.136, 16.313], [1.474, 0.853, 16.798], [5.939, 0.939, 16.61], [7.989, 4.288, 16.968], [3.753, 4.589, 17.088], [7.164, 8.163, 18.795], [1.381, 5.281, 18.637], [4.076, 1.98, 18.63], [6.027, 5.232, 18.906], [8.966, 2.191, 18.96], [2.933, 8.054, 18.955], [0.787, -0.067, 20.912], [3.817, 5.814, 21.012], [6.466, 2.783, 20.602], [8.447, 6.214, 20.852], [2.366, 3.128, 20.874], [5.307, -0.008, 21.015], [3.116, 0.928, 22.954], [6.334, 6.923, 23.092], [-0.169, 3.694, 22.278], [2.152, 6.908, 23.255], [5.38, 4.062, 23.184], [8.32, 0.828, 23.424]]}, "structure_relaxed_in_r2scan": {"lattice_angstrom": [[8.936, 0.0, 0.0], [0.0, 8.936, 0.0], [1.706, 1.701, 41.959]], "species": ["Sn", "Sn", "Sn", "Sn", "Sn", "Sn", "Sn", "Sn", "Sn", "Sn", "Te", "Te", "Te", "Te", "Cd", "Cd", "Cd", "Cd", "Te", "Te", "Te", "Te", "Zn", "Zn", "Zn", "Zn", "Te", "Te", "Te", "Te", "Cd", "Cd", "Cd", "Cd", "Te", "Te", "Te", "Te", "Zn", "Zn", "Zn", "Zn", "Te", "Te", "Te", "Te", "Cd", "Cd", "Cd", "Cd", "Te", "Te", "Te", "Te", "Zn", "Zn", "Zn", "Zn", "Te", "Te", "Te", "Te", "Cd", "Cd", "Cd", "Cd", "Te", "Te", "Te", "Te", "Zn", "Zn", "Zn", "Zn", "Te", "Te", "Te", "Te", "Sn", "Sn", "Sn", "Sn", "Sn", "Sn", "Sn", "Sn", "Sn", "Sn", "Sn", "Sn", "Sn", "Sn", "Sn", "Sn", "Sn", "Sn", "Sn", "Sn", "Sn", "Sn", "Sn", "Sn", "Sn", "Sn", "Sn", "Sn"], "cartesian_positions_angstrom": [[3.905, 8.679, -17.301], [6.969, 5.521, -16.848], [6.302, 2.589, -16.857], [8.593, 0.664, -16.805], [1.53, 2.994, -16.621], [2.661, 6.065, -16.661], [3.801, 1.7, -15.124], [4.645, 4.544, -14.621], [0.253, 5.112, -14.658], [8.852, 8.092, -14.288], [6.428, 8.823, -12.911], [2.258, 0.076, -12.848], [6.895, 4.381, -12.683], [2.367, 4.584, -12.589], [6.745, 2.016, -11.098], [2.155, 2.234, -11.008], [6.674, 6.714, -11.062], [2.294, 6.872, -10.954], [4.477, 2.212, -9.362], [8.896, 2.225, -9.278], [-0.01, 6.73, -9.327], [4.508, 6.712, -9.254], [-0.001, -0.009, -7.827], [-0.003, 4.496, -7.849], [4.472, 0.028, -7.834], [4.468, 4.432, -7.854], [6.702, 8.936, -6.376], [6.702, 4.468, -6.376], [2.234, 0.0, -6.376], [2.234, 4.468, -6.376], [6.702, 6.702, -4.653], [6.702, 2.234, -4.653], [2.234, 6.702, -4.653], [2.234, 2.234, -4.653], [8.936, 6.702, -2.929], [0.0, 2.234, -2.929], [4.468, 6.702, -2.929], [4.468, 2.234, -2.929], [0.0, 0.0, -1.464], [0.0, 4.468, -1.464], [4.468, 0.0, -1.464], [4.468, 4.468, -1.464], [6.702, 8.936, 0.0], [6.702, 4.468, 0.0], [2.234, 0.0, 0.0], [2.234, 4.468, 0.0], [6.702, 6.702, 1.724], [6.702, 2.234, 1.724], [2.234, 6.702, 1.724], [2.234, 2.234, 1.724], [8.936, 6.702, 3.447], [0.0, 2.234, 3.447], [4.468, 6.702, 3.447], [4.468, 2.234, 3.447], [0.0, 0.0, 4.912], [0.0, 4.468, 4.912], [4.468, 0.0, 4.912], [4.468, 4.468, 4.912], [6.702, 8.936, 6.376], [6.702, 4.468, 6.376], [2.234, 0.0, 6.376], [2.234, 4.468, 6.376], [6.705, 6.698, 8.093], [6.692, 2.24, 8.1], [2.25, 6.695, 8.094], [2.234, 2.239, 8.103], [8.943, 6.66, 9.793], [4.478, 6.672, 9.814], [8.928, 2.264, 9.81], [4.464, 2.253, 9.831], [-0.026, 8.904, 11.188], [8.932, 4.485, 11.335], [4.425, 8.904, 11.242], [4.471, 4.485, 11.341], [6.696, 0.095, 12.664], [2.176, 0.193, 12.662], [6.721, 4.321, 12.848], [2.242, 4.409, 12.83], [8.158, 2.057, 15.102], [2.115, 6.847, 14.336], [6.68, 6.742, 14.386], [3.569, 2.288, 15.257], [4.381, 7.294, 16.017], [-0.046, 7.09, 16.288], [1.498, 0.836, 16.796], [5.922, 0.865, 16.606], [8.041, 4.251, 17.088], [3.786, 4.616, 17.107], [7.182, 8.195, 18.828], [1.416, 5.333, 18.687], [4.077, 1.984, 18.604], [6.014, 5.204, 18.957], [9.0, 2.118, 18.999], [2.893, 8.026, 18.957], [0.874, -0.078, 20.998], [3.805, 5.809, 21.131], [6.469, 2.767, 20.618], [8.419, 6.255, 20.875], [2.344, 3.15, 20.841], [5.248, -0.062, 20.969], [3.102, 0.993, 22.922], [6.321, 7.012, 23.098], [-0.184, 3.734, 22.276], [2.126, 6.899, 23.373], [5.398, 4.113, 23.235], [8.285, 0.777, 23.493]]}}, {"contact_face": "(110)", "contact_strains_percent": [6.8, -6.0], "area_angstrom2": 79.8, "formula": "Cd16Sn43Te36Zn16", "electron_barrier_eV": 0.65, "hole_barrier_eV": 0.82, "interface_energy_J_per_m2": 0.41, "rough_electron_barriers_at_the_semiconductors_upper_and_lower_faces_from_the_field_in_its_middle_eV": [0.71, 0.59], "k_mesh": [4, 2, 1], "largest_force_eV_per_angstrom": 0.1, "relaxation_settled": true, "thickest_mixed_layer_angstrom": 0.0, "contact_atoms": 43, "contact_atoms_over_3.6_angstrom_from_the_semiconductors": 36, "structure_from_the_learned_potential": {"lattice_angstrom": [[4.468, 4.468, 0.0], [-8.936, 8.936, 0.0], [-0.236, 4.357, 43.899]], "species": ["Sn", "Sn", "Sn", "Sn", "Sn", "Sn", "Sn", "Sn", "Sn", "Sn", "Te", "Te", "Te", "Te", "Cd", "Cd", "Cd", "Cd", "Te", "Te", "Te", "Te", "Zn", "Zn", "Zn", "Zn", "Te", "Te", "Te", "Te", "Cd", "Cd", "Cd", "Cd", "Te", "Te", "Te", "Te", "Zn", "Zn", "Zn", "Zn", "Te", "Te", "Te", "Te", "Cd", "Cd", "Cd", "Cd", "Te", "Te", "Te", "Te", "Zn", "Zn", "Zn", "Zn", "Te", "Te", "Te", "Te", "Cd", "Cd", "Cd", "Cd", "Te", "Te", "Te", "Te", "Zn", "Zn", "Zn", "Zn", "Te", "Te", "Te", "Te", "Sn", "Sn", "Sn", "Sn", "Sn", "Sn", "Sn", "Sn", "Sn", "Sn", "Sn", "Sn", "Sn", "Sn", "Sn", "Sn", "Sn", "Sn", "Sn", "Sn", "Sn", "Sn", "Sn", "Sn", "Sn", "Sn", "Sn", "Sn", "Sn", "Sn", "Sn", "Sn", "Sn"], "cartesian_positions_angstrom": [[-2.398, 9.386, -17.093], [2.455, 2.507, -16.886], [0.292, 0.469, -16.988], [-0.566, 5.239, -16.849], [-3.081, 2.865, -16.646], [-4.636, 7.444, -16.547], [-4.635, 4.864, -15.017], [-0.656, 3.149, -14.83], [-4.656, 12.49, -14.44], [-4.605, 9.515, -14.395], [2.009, 4.454, -12.892], [-2.4, 4.455, -12.801], [-2.228, 8.97, -12.76], [-6.838, 8.995, -12.618], [2.257, 6.675, -11.096], [-2.173, 6.659, -11.056], [2.193, 2.404, -10.978], [-6.65, 6.701, -10.964], [-4.471, 11.176, -9.31], [0.031, 6.692, -9.321], [-0.039, 2.239, -9.29], [-4.411, 6.698, -9.302], [0.006, 8.922, -7.833], [-4.468, 8.939, -7.83], [0.003, -0.001, -7.828], [-0.005, 4.474, -7.828], [-2.234, 8.936, -6.376], [-6.702, 8.936, -6.376], [2.234, 4.468, -6.376], [-2.234, 4.468, -6.376], [-2.234, 6.702, -4.653], [-6.702, 6.702, -4.653], [2.234, 2.234, -4.653], [2.234, 6.702, -4.653], [0.0, 6.702, -2.929], [-4.468, 6.702, -2.929], [-4.468, 11.169, -2.929], [0.0, 2.234, -2.929], [0.0, 8.936, -1.464], [-4.468, 8.936, -1.464], [0.0, 0.0, -1.464], [0.0, 4.468, -1.464], [-2.234, 8.936, 0.0], [-6.702, 8.936, 0.0], [2.234, 4.468, 0.0], [-2.234, 4.468, 0.0], [-2.234, 6.702, 1.724], [-6.702, 6.702, 1.724], [2.234, 2.234, 1.724], [2.234, 6.702, 1.724], [0.0, 6.702, 3.447], [-4.468, 6.702, 3.447], [-4.468, 11.169, 3.447], [0.0, 2.234, 3.447], [0.0, 8.936, 4.912], [-4.468, 8.936, 4.912], [0.0, 0.0, 4.912], [0.0, 4.468, 4.912], [-2.234, 8.936, 6.376], [-6.702, 8.936, 6.376], [2.234, 4.468, 6.376], [-2.234, 4.468, 6.376], [-2.249, 6.701, 8.085], [-6.715, 6.702, 8.088], [2.214, 2.238, 8.094], [2.292, 6.698, 8.092], [-4.481, 11.226, 9.818], [0.016, 6.649, 9.778], [0.014, 2.212, 9.879], [-4.481, 6.718, 9.831], [0.033, 8.878, 11.169], [-4.613, 9.004, 11.235], [0.13, 4.471, 11.302], [0.011, -0.009, 11.399], [-2.261, 8.917, 12.598], [-2.24, 4.396, 12.699], [-6.676, 9.1, 12.889], [2.247, 4.267, 12.855], [-2.918, 6.65, 14.442], [-5.903, 6.737, 14.281], [1.883, 6.49, 14.708], [-0.325, 1.92, 16.7], [1.883, 3.975, 16.764], [-3.226, 4.527, 16.962], [-4.717, 8.949, 16.633], [-2.671, 11.138, 16.932], [-0.737, 6.636, 16.486], [-8.212, 8.826, 18.719], [-5.874, 10.874, 18.62], [-0.56, 4.369, 18.707], [-4.463, 6.643, 18.641], [1.758, 6.492, 18.751], [-2.055, 8.604, 18.498], [-2.659, 5.359, 20.857], [-0.342, 7.559, 20.854], [-3.964, 9.945, 20.814], [1.209, 3.004, 20.879], [-6.24, 7.666, 20.851], [3.354, 5.283, 20.999], [-6.488, 10.092, 22.906], [-4.268, 12.344, 22.975], [0.957, 5.873, 23.021], [-3.017, 7.783, 22.76], [-1.162, 3.55, 22.845], [-0.809, 10.017, 22.85], [-1.628, 6.178, 24.902], [-3.707, 3.888, 24.917], [-2.604, 11.055, 25.24], [2.596, 4.317, 25.149], [-4.659, 8.874, 25.114], [0.268, 2.221, 25.169]]}, "structure_relaxed_in_r2scan": {"lattice_angstrom": [[4.468, 4.468, 0.0], [-8.936, 8.936, 0.0], [-0.278, 4.25, 43.868]], "species": ["Sn", "Sn", "Sn", "Sn", "Sn", "Sn", "Sn", "Sn", "Sn", "Sn", "Te", "Te", "Te", "Te", "Cd", "Cd", "Cd", "Cd", "Te", "Te", "Te", "Te", "Zn", "Zn", "Zn", "Zn", "Te", "Te", "Te", "Te", "Cd", "Cd", "Cd", "Cd", "Te", "Te", "Te", "Te", "Zn", "Zn", "Zn", "Zn", "Te", "Te", "Te", "Te", "Cd", "Cd", "Cd", "Cd", "Te", "Te", "Te", "Te", "Zn", "Zn", "Zn", "Zn", "Te", "Te", "Te", "Te", "Cd", "Cd", "Cd", "Cd", "Te", "Te", "Te", "Te", "Zn", "Zn", "Zn", "Zn", "Te", "Te", "Te", "Te", "Sn", "Sn", "Sn", "Sn", "Sn", "Sn", "Sn", "Sn", "Sn", "Sn", "Sn", "Sn", "Sn", "Sn", "Sn", "Sn", "Sn", "Sn", "Sn", "Sn", "Sn", "Sn", "Sn", "Sn", "Sn", "Sn", "Sn", "Sn", "Sn", "Sn", "Sn", "Sn", "Sn"], "cartesian_positions_angstrom": [[-2.401, 9.481, -17.036], [2.461, 2.534, -16.817], [0.297, 0.43, -16.953], [-0.556, 5.307, -16.85], [-3.088, 2.904, -16.682], [-4.607, 7.275, -16.681], [-4.627, 4.791, -14.888], [-0.706, 3.202, -14.926], [-4.649, 12.46, -14.402], [-4.59, 9.471, -14.491], [2.002, 4.455, -12.908], [-2.372, 4.46, -12.783], [-2.268, 8.948, -12.721], [-6.825, 8.991, -12.632], [2.265, 6.653, -11.11], [-2.178, 6.655, -11.03], [2.192, 2.402, -11.0], [-6.651, 6.71, -10.976], [-4.475, 11.179, -9.312], [0.043, 6.686, -9.317], [-0.034, 2.239, -9.291], [-4.419, 6.695, -9.289], [0.003, 8.919, -7.841], [-4.47, 8.945, -7.84], [0.003, -0.004, -7.838], [-0.007, 4.47, -7.835], [-2.234, 8.936, -6.376], [-6.702, 8.936, -6.376], [2.234, 4.468, -6.376], [-2.234, 4.468, -6.376], [-2.234, 6.702, -4.653], [-6.702, 6.702, -4.653], [2.234, 2.234, -4.653], [2.234, 6.702, -4.653], [0.0, 6.702, -2.929], [-4.468, 6.702, -2.929], [-4.468, 11.169, -2.929], [0.0, 2.234, -2.929], [0.0, 8.936, -1.464], [-4.468, 8.936, -1.464], [0.0, 0.0, -1.464], [0.0, 4.468, -1.464], [-2.234, 8.936, 0.0], [-6.702, 8.936, 0.0], [2.234, 4.468, 0.0], [-2.234, 4.468, 0.0], [-2.234, 6.702, 1.724], [-6.702, 6.702, 1.724], [2.234, 2.234, 1.724], [2.234, 6.702, 1.724], [0.0, 6.702, 3.447], [-4.468, 6.702, 3.447], [-4.468, 11.169, 3.447], [0.0, 2.234, 3.447], [0.0, 8.936, 4.912], [-4.468, 8.936, 4.912], [0.0, 0.0, 4.912], [0.0, 4.468, 4.912], [-2.234, 8.936, 6.376], [-6.702, 8.936, 6.376], [2.234, 4.468, 6.376], [-2.234, 4.468, 6.376], [-2.253, 6.702, 8.098], [-6.702, 6.7, 8.098], [2.218, 2.237, 8.108], [2.285, 6.699, 8.101], [-4.469, 11.222, 9.806], [0.016, 6.655, 9.774], [0.015, 2.213, 9.862], [-4.477, 6.715, 9.834], [0.054, 8.877, 11.197], [-4.614, 9.009, 11.243], [0.153, 4.468, 11.298], [0.008, -0.008, 11.39], [-2.253, 8.906, 12.628], [-2.204, 4.405, 12.698], [-6.687, 9.126, 12.875], [2.265, 4.264, 12.843], [-2.936, 6.643, 14.496], [-5.915, 6.742, 14.234], [1.88, 6.51, 14.678], [-0.361, 1.971, 16.694], [1.856, 4.029, 16.747], [-3.169, 4.527, 16.935], [-4.651, 8.946, 16.695], [-2.614, 11.249, 16.913], [-0.694, 6.699, 16.548], [-8.185, 8.886, 18.692], [-5.833, 10.983, 18.626], [-0.557, 4.352, 18.791], [-4.488, 6.594, 18.648], [1.702, 6.529, 18.734], [-2.096, 8.636, 18.504], [-2.667, 5.354, 20.833], [-0.367, 7.582, 20.882], [-3.963, 9.952, 20.836], [1.165, 2.996, 20.919], [-6.272, 7.689, 20.862], [3.383, 5.294, 21.016], [-6.494, 10.042, 22.906], [-4.294, 12.315, 22.948], [0.922, 5.768, 22.924], [-2.974, 7.77, 22.73], [-1.24, 3.555, 22.912], [-0.795, 10.033, 22.839], [-1.604, 6.146, 24.924], [-3.72, 3.776, 24.907], [-2.568, 11.072, 25.173], [2.599, 4.298, 25.193], [-4.697, 8.852, 25.161], [0.221, 2.154, 25.187]]}}, {"contact_face": "(110)", "contact_strains_percent": [-0.8, -5.1], "area_angstrom2": 99.8, "formula": "Cd20Sn58Te45Zn20", "electron_barrier_eV": 0.59, "hole_barrier_eV": 0.89, "interface_energy_J_per_m2": 0.49, "k_mesh": [4, 2, 1], "largest_force_eV_per_angstrom": 0.049, "relaxation_settled": true, "thickest_mixed_layer_angstrom": 0.0, "contact_atoms": 58, "contact_atoms_over_3.6_angstrom_from_the_semiconductors": 48, "structure_from_the_learned_potential": {"lattice_angstrom": [[4.468, 4.468, 0.0], [-13.403, 8.936, 0.0], [-5.484, 5.438, 44.4]], "species": ["Sn", "Sn", "Sn", "Sn", "Sn", "Sn", "Sn", "Sn", "Sn", "Sn", "Sn", "Sn", "Sn", "Te", "Te", "Te", "Te", "Te", "Cd", "Cd", "Cd", "Cd", "Cd", "Te", "Te", "Te", "Te", "Te", "Zn", "Zn", "Zn", "Zn", "Zn", "Te", "Te", "Te", "Te", "Te", "Cd", "Cd", "Cd", "Cd", "Cd", "Te", "Te", "Te", "Te", "Te", "Zn", "Zn", "Zn", "Zn", "Zn", "Te", "Te", "Te", "Te", "Te", "Cd", "Cd", "Cd", "Cd", "Cd", "Te", "Te", "Te", "Te", "Te", "Zn", "Zn", "Zn", "Zn", "Zn", "Te", "Te", "Te", "Te", "Te", "Cd", "Cd", "Cd", "Cd", "Cd", "Te", "Te", "Te", "Te", "Te", "Zn", "Zn", "Zn", "Zn", "Zn", "Te", "Te", "Te", "Te", "Te", "Sn", "Sn", "Sn", "Sn", "Sn", "Sn", "Sn", "Sn", "Sn", "Sn", "Sn", "Sn", "Sn", "Sn", "Sn", "Sn", "Sn", "Sn", "Sn", "Sn", "Sn", "Sn", "Sn", "Sn", "Sn", "Sn", "Sn", "Sn", "Sn", "Sn", "Sn", "Sn", "Sn", "Sn", "Sn", "Sn", "Sn", "Sn", "Sn", "Sn", "Sn", "Sn", "Sn", "Sn", "Sn"], "cartesian_positions_angstrom": [[-2.343, 7.332, -17.015], [-6.236, 9.015, -16.76], [2.368, 6.202, -16.866], [-13.014, 8.502, -16.875], [0.134, 3.794, -16.892], [-4.677, 5.017, -17.133], [-10.645, 10.848, -16.682], [-8.748, 6.846, -16.806], [-4.38, 7.493, -14.803], [0.293, 1.347, -14.492], [-8.757, 9.133, -14.832], [0.218, 5.775, -14.642], [-4.36, 4.413, -14.194], [2.337, 4.532, -12.92], [-11.053, 8.901, -12.788], [-2.418, 8.908, -12.767], [-6.594, 8.894, -12.795], [-1.947, 4.475, -12.616], [-11.139, 11.183, -11.111], [-6.739, 11.114, -11.053], [-2.196, 2.142, -10.99], [-6.793, 6.734, -11.022], [-2.238, 6.731, -10.947], [0.059, 2.235, -9.316], [0.026, 6.71, -9.286], [-8.951, 11.187, -9.319], [-8.988, 6.696, -9.288], [-4.52, 6.695, -9.312], [-8.94, 8.949, -7.836], [-4.464, 4.476, -7.824], [-4.471, 8.925, -7.829], [0.009, 0.009, -7.834], [0.003, 4.465, -7.832], [-11.169, 8.936, -6.376], [-2.234, 8.936, -6.376], [-6.702, 8.936, -6.376], [2.234, 4.468, -6.376], [-2.234, 4.468, -6.376], [-6.702, 11.169, -4.653], [-2.234, 6.702, -4.653], [-6.702, 6.702, -4.653], [-11.169, 11.169, -4.653], [-2.234, 2.234, -4.653], [-8.936, 6.702, -2.929], [0.0, 6.702, -2.929], [-4.468, 6.702, -2.929], [-8.936, 11.169, -2.929], [0.0, 2.234, -2.929], [-8.936, 8.936, -1.464], [-4.468, 4.468, -1.464], [-4.468, 8.936, -1.464], [0.0, 0.0, -1.464], [0.0, 4.468, -1.464], [-11.169, 8.936, 0.0], [-2.234, 8.936, 0.0], [-6.702, 8.936, 0.0], [2.234, 4.468, 0.0], [-2.234, 4.468, 0.0], [-6.702, 11.169, 1.724], [-2.234, 6.702, 1.724], [-6.702, 6.702, 1.724], [-11.169, 11.169, 1.724], [-2.234, 2.234, 1.724], [-8.936, 6.702, 3.447], [0.0, 6.702, 3.447], [-4.468, 6.702, 3.447], [-8.936, 11.169, 3.447], [0.0, 2.234, 3.447], [-8.936, 8.936, 4.912], [-4.468, 4.468, 4.912], [-4.468, 8.936, 4.912], [0.0, 0.0, 4.912], [0.0, 4.468, 4.912], [-11.169, 8.936, 6.376], [-2.234, 8.936, 6.376], [-6.702, 8.936, 6.376], [2.234, 4.468, 6.376], [-2.234, 4.468, 6.376], [-6.73, 11.17, 8.078], [-2.173, 6.698, 8.084], [-6.684, 6.701, 8.072], [-11.226, 11.172, 8.084], [-2.189, 2.238, 8.099], [0.04, 6.69, 9.85], [-8.979, 11.213, 9.799], [-4.438, 6.634, 9.795], [-8.94, 6.662, 9.786], [0.004, 2.273, 9.904], [-9.055, 8.946, 11.154], [-4.454, 8.862, 11.2], [-4.445, 4.433, 11.296], [0.048, 4.51, 11.392], [4.312, 4.479, 11.319], [-6.758, 8.921, 12.58], [-2.246, 4.584, 12.81], [-11.203, 8.951, 12.732], [-2.263, 8.951, 12.756], [2.244, 4.593, 12.965], [-5.822, 11.168, 14.345], [-7.273, 6.806, 14.61], [-9.874, 11.244, 14.459], [-2.346, 6.824, 14.896], [-0.889, 2.693, 14.753], [-9.204, 8.602, 16.803], [1.624, 1.698, 16.668], [-0.373, 5.268, 16.598], [3.971, 4.088, 16.953], [-2.768, 2.818, 16.986], [-4.873, 7.015, 16.498], [-7.193, 10.787, 16.894], [-2.405, 9.152, 17.054], [-5.768, 8.838, 18.757], [-8.081, 6.66, 18.856], [-12.085, 8.071, 19.34], [-2.262, 0.804, 19.107], [-1.83, 6.789, 18.813], [-9.975, 10.358, 19.131], [-0.035, 3.141, 18.803], [-4.148, 4.852, 18.59], [-0.28, 0.578, 21.373], [1.934, 2.723, 21.363], [-1.795, 4.287, 21.083], [-5.782, 6.007, 20.913], [-9.599, 7.8, 21.195], [0.353, 6.702, 21.015], [-3.53, 8.229, 20.956], [-7.452, 9.989, 21.086], [-9.472, 5.354, 23.027], [-7.098, 7.541, 23.151], [-11.058, 9.306, 23.378], [-1.706, 2.141, 23.417], [-5.408, 3.863, 23.141], [-8.835, 11.561, 23.272], [0.484, 4.472, 23.301], [-3.091, 6.009, 23.097], [0.687, 1.84, 25.489], [2.996, 4.034, 25.458], [-1.192, 5.664, 25.631], [-4.774, 7.158, 25.235], [-8.672, 8.867, 25.318], [-3.397, 3.38, 25.65], [-7.257, 5.12, 25.268], [-6.467, 11.069, 25.387]]}, "structure_relaxed_in_r2scan": {"lattice_angstrom": [[4.468, 4.468, 0.0], [-13.403, 8.936, 0.0], [-5.541, 5.388, 44.314]], "species": ["Sn", "Sn", "Sn", "Sn", "Sn", "Sn", "Sn", "Sn", "Sn", "Sn", "Sn", "Sn", "Sn", "Te", "Te", "Te", "Te", "Te", "Cd", "Cd", "Cd", "Cd", "Cd", "Te", "Te", "Te", "Te", "Te", "Zn", "Zn", "Zn", "Zn", "Zn", "Te", "Te", "Te", "Te", "Te", "Cd", "Cd", "Cd", "Cd", "Cd", "Te", "Te", "Te", "Te", "Te", "Zn", "Zn", "Zn", "Zn", "Zn", "Te", "Te", "Te", "Te", "Te", "Cd", "Cd", "Cd", "Cd", "Cd", "Te", "Te", "Te", "Te", "Te", "Zn", "Zn", "Zn", "Zn", "Zn", "Te", "Te", "Te", "Te", "Te", "Cd", "Cd", "Cd", "Cd", "Cd", "Te", "Te", "Te", "Te", "Te", "Zn", "Zn", "Zn", "Zn", "Zn", "Te", "Te", "Te", "Te", "Te", "Sn", "Sn", "Sn", "Sn", "Sn", "Sn", "Sn", "Sn", "Sn", "Sn", "Sn", "Sn", "Sn", "Sn", "Sn", "Sn", "Sn", "Sn", "Sn", "Sn", "Sn", "Sn", "Sn", "Sn", "Sn", "Sn", "Sn", "Sn", "Sn", "Sn", "Sn", "Sn", "Sn", "Sn", "Sn", "Sn", "Sn", "Sn", "Sn", "Sn", "Sn", "Sn", "Sn", "Sn", "Sn"], "cartesian_positions_angstrom": [[-2.276, 7.366, -16.958], [-6.307, 9.088, -16.781], [2.327, 6.109, -16.8], [-12.883, 8.402, -16.812], [-0.01, 3.773, -16.915], [-4.634, 5.094, -17.058], [-10.586, 10.793, -16.681], [-8.734, 6.835, -16.723], [-4.422, 7.533, -14.873], [0.293, 1.328, -14.546], [-8.696, 9.127, -14.796], [0.192, 5.7, -14.656], [-4.382, 4.252, -14.211], [2.357, 4.524, -12.931], [-11.054, 8.912, -12.777], [-2.432, 8.95, -12.797], [-6.558, 8.901, -12.763], [-1.977, 4.487, -12.627], [-11.148, 11.182, -11.111], [-6.74, 11.137, -11.046], [-2.21, 2.136, -11.014], [-6.785, 6.735, -11.012], [-2.258, 6.767, -10.986], [0.044, 2.24, -9.321], [0.012, 6.714, -9.302], [-8.957, 11.193, -9.313], [-8.985, 6.699, -9.28], [-4.511, 6.696, -9.305], [-8.94, 8.951, -7.845], [-4.462, 4.471, -7.836], [-4.471, 8.926, -7.836], [0.008, 0.016, -7.843], [-0.002, 4.471, -7.848], [-11.169, 8.936, -6.376], [-2.234, 8.936, -6.376], [-6.702, 8.936, -6.376], [2.234, 4.468, -6.376], [-2.234, 4.468, -6.376], [-6.702, 11.169, -4.653], [-2.234, 6.702, -4.653], [-6.702, 6.702, -4.653], [-11.169, 11.169, -4.653], [-2.234, 2.234, -4.653], [-8.936, 6.702, -2.929], [0.0, 6.702, -2.929], [-4.468, 6.702, -2.929], [-8.936, 11.169, -2.929], [0.0, 2.234, -2.929], [-8.936, 8.936, -1.464], [-4.468, 4.468, -1.464], [-4.468, 8.936, -1.464], [0.0, 0.0, -1.464], [0.0, 4.468, -1.464], [-11.169, 8.936, 0.0], [-2.234, 8.936, 0.0], [-6.702, 8.936, 0.0], [2.234, 4.468, 0.0], [-2.234, 4.468, 0.0], [-6.702, 11.169, 1.724], [-2.234, 6.702, 1.724], [-6.702, 6.702, 1.724], [-11.169, 11.169, 1.724], [-2.234, 2.234, 1.724], [-8.936, 6.702, 3.447], [0.0, 6.702, 3.447], [-4.468, 6.702, 3.447], [-8.936, 11.169, 3.447], [0.0, 2.234, 3.447], [-8.936, 8.936, 4.912], [-4.468, 4.468, 4.912], [-4.468, 8.936, 4.912], [0.0, 0.0, 4.912], [0.0, 4.468, 4.912], [-11.169, 8.936, 6.376], [-2.234, 8.936, 6.376], [-6.702, 8.936, 6.376], [2.234, 4.468, 6.376], [-2.234, 4.468, 6.376], [-6.719, 11.171, 8.096], [-2.172, 6.698, 8.099], [-6.699, 6.701, 8.088], [-11.216, 11.171, 8.104], [-2.183, 2.239, 8.119], [0.046, 6.685, 9.849], [-8.967, 11.216, 9.805], [-4.441, 6.637, 9.779], [-8.94, 6.673, 9.798], [0.014, 2.266, 9.907], [-9.032, 8.957, 11.19], [-4.453, 8.859, 11.202], [-4.438, 4.436, 11.298], [0.058, 4.507, 11.414], [4.307, 4.472, 11.343], [-6.729, 8.892, 12.609], [-2.242, 4.592, 12.814], [-11.194, 8.963, 12.739], [-2.257, 8.95, 12.73], [2.248, 4.618, 12.982], [-5.829, 11.171, 14.321], [-7.251, 6.755, 14.667], [-9.91, 11.252, 14.538], [-2.274, 6.854, 14.904], [-0.906, 2.763, 14.811], [-9.195, 8.605, 16.793], [1.59, 1.742, 16.738], [-0.383, 5.235, 16.722], [3.916, 4.137, 16.908], [-2.82, 2.888, 16.977], [-4.769, 6.972, 16.6], [-7.141, 10.772, 16.901], [-2.453, 9.166, 16.985], [-5.725, 8.856, 18.738], [-8.033, 6.682, 18.804], [-12.008, 8.155, 19.234], [-2.288, 0.832, 19.061], [-1.873, 6.868, 18.789], [-9.876, 10.418, 19.093], [-0.072, 3.127, 18.86], [-4.153, 4.824, 18.69], [-0.262, 0.501, 21.354], [1.961, 2.706, 21.319], [-1.936, 4.292, 21.05], [-5.826, 6.057, 20.943], [-9.626, 7.775, 21.125], [0.291, 6.609, 21.04], [-3.567, 8.27, 20.933], [-7.449, 9.983, 21.048], [-9.36, 5.462, 23.067], [-7.048, 7.675, 23.157], [-11.082, 9.315, 23.324], [-1.605, 2.239, 23.31], [-5.4, 3.93, 23.123], [-8.852, 11.516, 23.249], [0.609, 4.509, 23.275], [-3.068, 6.119, 23.066], [0.638, 1.768, 25.501], [2.905, 3.987, 25.422], [-1.182, 5.583, 25.565], [-4.862, 7.023, 25.277], [-8.737, 8.792, 25.36], [-3.388, 3.309, 25.527], [-7.283, 4.969, 25.308], [-6.546, 11.073, 25.332]]}}], "notes_on_the_results": {"notes": ["in cells 1, 2, 3 and 4 the two interfaces together are rich in the semiconductor's anions, as the search could choose among a face's endings and add atoms; a real contact with fewer to draw on could have another barrier", "the search could add or remove atoms at the chemical potentials given, as if from a reservoir, and the interface energy includes what that gained; had the two crystals been their only source, with pure elements left over or the alloy's proportions shifted, the same cells would give 0.63 J/m², or less if those elements reacted in turn", "along (001) this ordered alloy is a stack of pure planes, and the search tried only three of each face's four endings, so which parent compound's layer meets the contact, and a surplus of up to a plane, may come from that limit or from only a slight preference"]}, "run_times": ["structure search with the learned potential PET-MAD, 5 runs (106 to 143 atoms): 493 to 696 s each on 16 vCPUs (AMD EPYC).", "r²SCAN relaxation in our DFT code, 4 runs (106 to 143 atoms): 122 to 485 s each on 16 vCPUs (Intel Xeon).", "r²SCAN single point in our DFT code (112 atoms): 331 s on 60 vCPUs (Intel Xeon).", "r²SCAN single point in our DFT code, 2 runs (106 to 111 atoms): 219 to 330 s each on 16 vCPUs (Intel Xeon).", "r²SCAN single point in our DFT code (143 atoms): 93 s on 60 vCPUs (Intel Xeon)."]}